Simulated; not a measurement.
{"formula": "CrPS4", "space_group": "C2/m", "property": "band gap", "method": {"name": "HSE06, without phonons or spin–orbit coupling", "program": "dft", "known_error": "In our tests on 44 magnetic insulators of 3d metals, HSE06 missed the measured gap, mostly an edge of absorption, by 0.7 eV on average, and was usually too wide."}, "notes": ["Whether the gap is direct is judged in the zone of the magnetic cell, which is twice as large as the crystal's primitive cell and folds its bands.", "HSE06 can open a false gap in a magnetic chalcogenide, pnictide or intermetallic compound of V, Cr, Fe, Co or Ni that is really a metal, or make a real gap far too wide: in one of our tests three times the measured one.", "The remaining notes are on the crystal's structure and ground state.", "A crystal with this formula and space group has been made, but this one began from another, predicted structure, and needn't have the same arrangement of atoms.", "r²SCAN+rVV10 can choose the wrong magnetic order, or give one to a crystal that really has none."], "caution": "The crystal's structure or ground state is in some doubt; see the notes after the results.", "values": {"band_gap_eV": 0.71, "gap_type": "direct", "least_direct_gap_eV": 0.71}, "measured": ["Measured on CrPS4 (C2): optical gap 2.0 eV (few-layer flake, direct-type Tauc plot, charge-transfer edge, differential reflectance Tauc plot).", "Measured on CrPS4 (C2): optical gap 2.0 eV (few-layer flake, absorption edge from linear fit, differential reflectance)."], "structure": {"cell": {"a": 12.654, "b": 3.284, "c": 5.821, "beta": 115.23}, "sites": [["Cr", "2a", 0, 0, 0], ["P", "2d", 0, 0.5, 0.5], ["S", "4i", 0.1145, 0, 0.7699], ["S", "4i", 0.3872, 0, 0.7042]], "relaxed_in": "r²SCAN+rVV10", "starting_structure": "a calculated one from the Alexandria database"}, "ground_state": {"method": "r²SCAN+rVV10", "program": "dft", "energy_above_hull_meV_per_atom": 100, "band_gap_eV": 0.3, "magnetic_order": "antiferromagnetic"}, "notes_on_the_results": {"notes": ["The remaining notes are on the crystal's structure and ground state.", "The crystal lies 100 meV per atom above another structure of this formula, in space group C2/m too but 11% larger in volume.", "Calculated moments can open a gap as narrow as this crystal's in one that is really a metal, as r²SCAN's do in TaSe₂, though a real gap may also be wider."]}, "run_times": {"this_property": ["HSE06 single point with band energies, 3 runs (12 atoms, 36 k-points, spin-polarised): from 23 s to 42 s (both of those: bands at 5 k-points) on 16 vCPUs, summing to 89 s.", "PBEsol+U single point, 6 runs (12 atoms, 3×3×3 k-mesh, spin-polarised): 8 to 18 s each on 4 vCPUs, summing to 77 s.", "PBEsol+U search for the lowest filling of the orbitals (12 atoms, 3×3×3 k-mesh, spin-polarised, light settings): 10 s on 4 vCPUs (AMD EPYC).", "Together these used 30 vCPU-minutes."]}}